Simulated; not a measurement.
{"formula": "C20H5F5", "space_group": "P-1", "property": "relaxed structure and formation energy", "method": {"name": "r²SCAN+rVV10", "program": "dft", "known_error": "On molecular and organic crystals with hydrogen in our tests, none with a Hubbard U, it put 14 formation energies 0.1 eV per atom below their measured enthalpies, and made volumes 5% too small, on average. Its competing phases and elements may have used any of our builds. Put on one zero, their energies agreed within 0.13 meV per atom in nine of ten, but about one magnetic run in fifty ended in another state."}, "notes": ["The hull is built from a list of measured and predicted phases of these elements, in the same method. Most of those were relaxed by a learned potential and then loosely by DFT, which in a few left the potential's cell as it was.", "The cohesive energy is relative to free atoms, and not to free molecules.", "An organic compound can lie far above the hull and still keep, since its bonds change only over high barriers.", "The groups are judged by their atoms' distances, and leave out bonds to metals.", "A label such as C1 counts that element's sites, in the structure's order.", "The formation energy is relative to graphite, H₂ molecules and F₂ molecules.", "Our list of phases has no other structure of this formula, so none was compared.", "In a crystal of molecules, the gap in r²SCAN+rVV10 was typically 35 to 45% narrower than by G₀W₀ in our tests."], "values": {"formation_energy_eV_per_atom": -0.004, "energy_above_hull_meV_per_atom": 555, "cohesive_energy_eV_per_atom": 5.68, "band_gap_eV": 2.01, "gap_is_direct": false, "least_direct_gap_eV": 2.02, "density_g_per_cm3": 1.58, "volume_Å3_per_atom": 11.93, "magnetic_order": "none", "covalent_groups_of_non_metals_per_formula_unit": {"C20H5F5": 1}, "dimensions_of_bonding": 0, "is_polar": false, "nearest_neighbours_Å": {"C–H": 1.08, "C–C": 1.22, "C–F": 1.32}, "neighbours": {"C1, C2, C3, C7 and C9": "1 H at 1.08 Å and 2 C at 1.39 to 1.41 Å (C–C–C 120°)", "C4 and C17": "3 C at 1.40 to 1.41 Å", "C5 and C16": "2 C (1 at 1.22 and 1 at 1.40 to 1.41 Å) (178 to 179° apart)", "C6, C8, C10, C11, C14 and C15": "2 C at 1.22 to 1.33 Å (177 to 179° apart)", "C12, C13, C18, C19 and C20": "1 F at 1.32 to 1.33 Å and 2 C at 1.38 to 1.40 Å", "H1, H2, H3, H4 and H5": "1 C at 1.08 Å", "F1, F2, F3, F4 and F5": "1 C at 1.32 to 1.33 Å"}, "lowest_mixture_of_other_formulas": [{"formula": "C", "share_of_atoms": 0.667}, {"formula": "HF", "space_group": "Cmc2_1", "share_of_atoms": 0.333, "formation_energy_eV_per_atom": -1.678, "structure_is_from": "our own calculations"}], "energy_above_that_mixture_meV_per_atom": 555}, "structure": {"cell": {"a": 7.294, "b": 7.71, "c": 13.869, "alpha": 89.27, "beta": 96.71, "gamma": 112.35}, "sites": [["C", "2i", 0.0713, 0.0162, 0.2204], ["C", "2i", 0.0906, 0.1588, 0.2855], ["C", "2i", 0.1267, 0.0581, 0.1275], ["C", "2i", 0.1668, 0.3467, 0.258], ["C", "2i", 0.1829, 0.4916, 0.3229], ["C", "2i", 0.195, 0.6202, 0.3774], ["C", "2i", 0.2032, 0.2442, 0.0998], ["C", "2i", 0.2114, 0.7654, 0.4335], ["C", "2i", 0.2241, 0.3882, 0.1642], ["C", "2i", 0.2294, 0.9042, 0.4825], ["C", "2i", 0.2527, 0.0555, 0.5347], ["C", "2i", 0.2415, 0.5868, 0.8454], ["C", "2i", 0.26, 0.733, 0.9073], ["C", "2i", 0.2719, 0.1946, 0.5839], ["C", "2i", 0.2891, 0.34, 0.6402], ["C", "2i", 0.3015, 0.4696, 0.6939], ["C", "2i", 0.3173, 0.6179, 0.7556], ["C", "2i", 0.3535, 0.9166, 0.8798], ["C", "2i", 0.4137, 0.8054, 0.731], ["C", "2i", 0.4322, 0.9531, 0.792], ["H", "2i", 0.0137, 0.872, 0.2426], ["H", "2i", 0.0487, 0.1275, 0.3579], ["H", "2i", 0.1111, 0.946, 0.0769], ["H", "2i", 0.2457, 0.2767, 0.0274], ["H", "2i", 0.2832, 0.5332, 0.1434], ["F", "2i", 0.1478, 0.4116, 0.8725], ["F", "2i", 0.1885, 0.6991, 0.9927], ["F", "2i", 0.3703, 0.0587, 0.9383], ["F", "2i", 0.4921, 0.8422, 0.6481], ["F", "2i", 0.5281, 0.1296, 0.7686]], "relaxed_in": "r²SCAN+rVV10", "before_relaxation": {"source": "a measured one from the Crystallography Open Database", "space_group": "P-1", "cell": {"a": 7.39, "b": 7.945, "c": 14.452, "alpha": 91.91, "beta": 94.38, "gamma": 114.39}, "sites": [["C", "2i", 0.087, 0.0326, 0.2255], ["C", "2i", 0.106, 0.1772, 0.2862], ["C", "2i", 0.1341, 0.066, 0.1351], ["C", "2i", 0.1708, 0.3558, 0.2584], ["C", "2i", 0.1862, 0.5059, 0.3206], ["C", "2i", 0.1988, 0.6325, 0.372], ["C", "2i", 0.1999, 0.2423, 0.1061], ["C", "2i", 0.2145, 0.7789, 0.4291], ["C", "2i", 0.2189, 0.3877, 0.1663], ["C", "2i", 0.2323, 0.913, 0.4777], ["C", "2i", 0.2544, 0.0634, 0.5323], ["C", "2i", 0.2549, 0.5804, 0.846], ["C", "2i", 0.2672, 0.7225, 0.9067], ["C", "2i", 0.2718, 0.1953, 0.5825], ["C", "2i", 0.2888, 0.3398, 0.6407], ["C", "2i", 0.3022, 0.4646, 0.6943], ["C", "2i", 0.3151, 0.6111, 0.7573], ["C", "2i", 0.3414, 0.8993, 0.8807], ["C", "2i", 0.3914, 0.7938, 0.7332], ["C", "2i", 0.4049, 0.9353, 0.794], ["H", "2i", 0.0419, 0.9105, 0.2455], ["H", "2i", 0.0741, 0.154, 0.3484], ["H", "2i", 0.1206, 0.9663, 0.0928], ["H", "2i", 0.2327, 0.2641, 0.0441], ["H", "2i", 0.2644, 0.5095, 0.1458], ["F", "2i", 0.1804, 0.408, 0.8738], ["F", "2i", 0.2067, 0.6871, 0.9922], ["F", "2i", 0.3545, 0.038, 0.9398], ["F", "2i", 0.4537, 0.8307, 0.6496], ["F", "2i", 0.4814, 0.1098, 0.7697]]}}, "measured": ["Measured at 193 K: a = 7.390 Å, b = 7.945 Å, c = 14.452 Å, α = 91.91°, β = 94.38° and γ = 114.39° (Kendall et al., Organic letters, 2008; COD 1504676). The relaxed volume is 6.8% smaller. In the measured cell, the relaxed fractional coordinates put the farthest atom 0.32 Å from its measured place."], "notes_on_the_results": {"notes": ["DFT reaches this structure both by itself and after a learned potential has taken the relaxation's first steps. No distortion of lower symmetry was looked for, except any that an order of spins or orbitals brings, so the crystal may be unstable against one.", "Its volume ends 7% smaller than in the measured structure from which it began. The calculation leaves out thermal and zero-point expansion.", "The strongest bonds, judged by their lengths, form separate C₂₀H₅F₅ groups, and the shortest contact between those is H–F at 2.52 Å. Between atoms other than H it is F–F at 2.80 Å.", "No moments survive from a start with parallel spins.", "The band gap is indirect, from the zone-boundary point k = (0, 0, 0.5) to the zone-boundary point k = (0, 0.5, −0.5). The least direct gap lies at the zone-boundary point k = (0, 0, 0.5). Here k is in the reciprocal axes of the conventional cell."]}, "run_times": {"relaxation_and_ground_state": ["The learned potential PET-MAD, first guess at the structure, which DFT may not use (60 atoms): 70 s on 4 vCPUs (AMD EPYC).", "r²SCAN+rVV10 single point, 2 runs (60 atoms, 18 k-points, spin-polarised): 15 to 32 s each on 16 vCPUs.", "r²SCAN+rVV10 relaxation, 5 runs (60 atoms): from 7 s (12 k-points, 2 steps) to 57 s (18 k-points, 14 steps) on 16 vCPUs, summing to 2.3 min.", "r²SCAN+rVV10 single point with band energies, 2 runs (60 atoms, 18 k-points): 12 s (bands at 30 k-points) and 16 s (bands at 63 k-points) on 16 vCPUs (AMD EPYC).", "Together these used 61 vCPU-minutes."]}}